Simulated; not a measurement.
{"formula": "Mg3Rh2AuIn3", "space_group": "P-62m", "property": "electric field gradients and quadrupole couplings", "method": {"name": "r²SCAN", "program": "dft", "known_error": "These runs use's own PAW data, which differ from the ground state's."}, "notes": ["The gradients are for atoms at rest. Vzz is the tensor's principal value of largest size. A coupling is the size of eQVzz/h, for the isotope's tabulated quadrupole moment Q (Stone, IAEA, INDC(NDS)-0833, 2021).", "Spin–orbit coupling is left out, which can move the gradients at and beside Au and In. In our tests it moved some heavy elements' by next to nothing, and Bi's in Bi₂Se₃ by over half."], "caution": "Some of these results are doubtful; see the notes after them.", "structure": {"cell": {"a": 7.624, "c": 3.228}, "sites": [["Mg", "3f", 0.2853, 0, 0], ["Rh", "2c", "1/3", "2/3", 0], ["Au", "1b", 0, 0, 0.5], ["In", "3g", 0.6133, 0, 0.5]], "relaxed_in": "r²SCAN", "starting_structure": "a calculated one from the Alexandria database"}, "values": {"sites": {"Mg": {"Vzz_1e21_V_per_m2": 1.14, "asymmetry": 0.79, "isotope": "25Mg", "quadrupole_coupling_size_MHz": 5.48, "highest_NQR_line_MHz": 1.5}, "Rh": {"Vzz_1e21_V_per_m2": 2.83, "asymmetry": 0.0}, "Au": {"Vzz_1e21_V_per_m2": 20.6, "asymmetry": 0.0, "Vzz_axis": "along c", "isotope": "197Au", "quadrupole_coupling_size_MHz": 272, "highest_NQR_line_MHz": 136}, "In": {"Vzz_1e21_V_per_m2": -6.96, "asymmetry": 0.36, "isotope": "115In", "quadrupole_coupling_size_MHz": 130, "highest_NQR_line_MHz": 21.4}}}, "ground_state": {"method": "r²SCAN", "program": "dft", "energy_above_hull_meV_per_atom": 58, "magnetic_order": "none"}, "notes_on_the_results": {"notes": ["By Löwdin's projections in the DFT code, Au's d orbitals hold 9.75 electrons, and dxy + dx²−y² − (dxz + dyz)/2 − dz² is −0.05, with z along the axis of Vzz. These counts move charge from anions to cations, so they compare only between sites with like neighbours, and to about 0.03 electron. A positive imbalance makes Vzz more positive, but uneven p orbitals, which aren't counted, often outweigh it.", "The gradient at Au is less sure than the known error says. Those of linear gold(I) were 11 to 38% too small, and those of square-planar gold(III) up to 1.9 mm/s off, most of all where the measured one is near zero.", "At Mg, Rh and In, a coarser mesh of k-points may change the gradient by up to a quarter, or by 0.04 × 10²¹ V/m² where it is small."]}, "run_times": {"this_property": ["r²SCAN single point with electric field gradients (9 atoms, 3,025 k-points): 64 s on 4 vCPUs (Intel Xeon).", "r²SCAN single point with electric field gradients on a coarser k-mesh as a check (9 atoms, 1,620 k-points): 1.7 min on 4 vCPUs (Intel Xeon).", "r²SCAN single point (9 atoms, 735 k-points): 34 s on 4 vCPUs (AMD EPYC).", "Together these used 13 vCPU-minutes."]}}